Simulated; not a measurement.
{"formula": "Hf6FeSi2", "space_group": "P-62m", "property": "plasma frequency and Fermi velocity", "method": {"name": "r²SCAN", "program": "The DFT code and BoltzTraP2 26.3.1", "known_error": "In our tests on 28 metals, its plasma frequencies missed the measured ones by 13% in the median and were mostly too high, most of all in the magnets Fe and FeSn, at 1.7 and 2.6 times the measured."}, "notes": ["BoltzTraP2 interpolated the bands from 120 irreducible k-points. The sums over the Fermi surface are at 300 K, without spin–orbit coupling. The plasma frequency is Drude's, unscreened. All electrons are taken to have one mean free path λ, which isn't calculated. Correlations that make electrons heavier are left out.", "These are the figures of the magnetic order that is given, and can change much with that order.", "The remaining notes are on the crystal's structure and ground state.", "r²SCAN puts the magnetic metals Cr, Fe and Co too low in energy beside many of their compounds, so one that has been made can seem unstable, most of all where that element is among its competing phases.", "r²SCAN can give a metal moments that are too large, or that the real one lacks, and can choose the wrong order."], "structure": {"cell": {"a": 7.384, "c": 3.555}, "sites": [["Hf", "3f", 0.4079, 0, 0], ["Hf", "3g", 0.7483, 0, 0.5], ["Fe", "1a", 0, 0, 0], ["Si", "2d", "1/3", "2/3", 0.5]], "relaxed_in": "r²SCAN", "starting_structure": "a calculated one from the Alexandria database"}, "values": {"plasma_frequency_eV": 3.05, "rms_fermi_velocity_1e5_m_per_s": 2.98, "resistivity_times_mean_free_path_1e-16_ohm_m2": 17.4, "lowest_plasma_frequency_eV": 2.25, "highest_plasma_frequency_eV": 4.21, "resistivity_times_mean_free_path_along_best_axis_1e-16_ohm_m2": 9.93, "resistivity_times_mean_free_path_along_worst_axis_1e-16_ohm_m2": 27.7, "spin_polarisation_of_current_percent": 20}, "ground_state": {"method": "r²SCAN", "program": "dft", "energy_above_hull_meV_per_atom": 109, "magnetic_order": "ferromagnetic"}, "notes_on_the_results": {"notes": ["The plasma frequency is 2.25 eV in the ab plane and 4.21 along c, with a root mean square of 3.05.", "The resistivity times λ is 27.7 × 10⁻¹⁶ Ω m² in the ab plane and 9.93 along c, with a harmonic mean of 17.4.", "The mean plasma frequency is 2.36 eV for the majority spin and 1.93 eV for the minority spin, which add in squares. In these sums the two spins have 0.29 and 0.46 states per eV and atom, with root-mean-square velocities of 3.71 and 2.41 × 10⁵ m/s. With one relaxation time, the current's spin polarisation is 20%, in favour of the majority spin."]}, "run_times": {"this_property": ["r²SCAN single point with band energies, 3 runs (9 atoms, 672 k-points, spin-polarised): from 27 s (bands at 56 k-points) to 56 s (bands at 320 k-points) on 16 vCPUs (AMD EPYC), summing to 1.9 min.", "BoltzTraP2, band interpolation and Boltzmann transport, 2 runs (9 atoms, 16 bands): 6 s (56 irreducible k-points) and 6 s (120 irreducible k-points) on 4 vCPUs (AMD EPYC).", "Together these used 31 vCPU-minutes."]}}